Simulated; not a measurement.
{"formula": "CsNiPu2Se4", "space_group": "Cmcm", "property": "electric field gradients and quadrupole couplings", "method": {"name": "r²SCAN+rVV10", "program": "our DFT code", "known_error": "In our tests on 74 crystals, none a known magnet or with a U, 83 quadrupole couplings lay typically 10% from the measured ones, but small ones can be far off, and in four salts with nearly degenerate d orbitals Fe's Mössbauer splittings were mostly 1.6 to 3 times too large."}, "notes": ["The gradients are for atoms at rest. Vzz is the tensor's principal value of largest size. A coupling is the size of eQVzz/h, for the isotope's tabulated quadrupole moment Q (Stone, IAEA, INDC(NDS)-0833, 2021). A site's number counts its element's sites in the structure's order.", "Spin–orbit coupling is left out, which can move the gradients at and beside Pu. In our tests it moved some heavy elements' by next to nothing, and Bi's in Bi₂Se₃ by over half.", "The gradient at Ni is less sure than the known error says. In our repeats of gradients over 0.3 × 10²¹ V/m² that passed our other checks, our DFT code's and VASP's sizes differed by over a quarter at 17 of 48 sites of Ni and 12 of 44 of Ir, against 4% of all others.", "The gradients are those of the magnetic state, whose order, uneven filling of the orbitals or slight distortion can give a site a gradient or an asymmetry that the structure's symmetry forbids. Where it makes a site's atoms differ, the largest is given. An NQR line leaves out the hyperfine field of that order, which would split it.", "The remaining notes are on the crystal's structure and ground state.", "A partly filled 5f shell has several states in r²SCAN, and a calculation can end in one that is up to 0.1 eV per atom above the lowest, with another gap and another ranking of the magnetic orders. In our tests, r²SCAN's volumes for metals with moments on plutonium ran from 6% too small to 10% too large.", "The ground state's moments on plutonium are the spins alone, without the orbital moments that spin–orbit coupling brings. The real moments on plutonium, and their order, may be quite different, and in many such metals they vanish.", "DFT can miss strong correlation in the 5f bands of plutonium, so the real states at the Fermi level may be quite different.", "Without a U, r²SCAN+rVV10 can turn an insulating sulfide or selenide with moments into a metal, as r²SCAN did GaV₄S₈ in our tests, though most such metals had no gap in HSE06 either.", "r²SCAN+rVV10 can give a metal moments that are too large, or that the real one lacks, and can choose the wrong order."], "caution": "Some of these results are doubtful; see the notes after them.", "values": {"sites": {"Cs": {"Vzz_1e21_V_per_m2": 4.47, "asymmetry": 0.91, "Vzz_axis": "along a", "isotope": "133Cs", "quadrupole_coupling_size_MHz": 0.371, "highest_NQR_line_MHz": 0.072}, "Ni": {"Vzz_1e21_V_per_m2": 8.79, "asymmetry": 0.89, "isotope": "61Ni", "quadrupole_coupling_size_MHz": 34.4, "highest_NQR_line_MHz": 19.4}, "Pu": {"Vzz_1e21_V_per_m2": null}, "Se1": {"Vzz_1e21_V_per_m2": -2.43, "asymmetry": 0.44}, "Se2": {"Vzz_1e21_V_per_m2": -9.17, "asymmetry": 0.98}, "Se3": {"Vzz_1e21_V_per_m2": 8.06, "asymmetry": 0.19}}}, "structure": {"cell": {"a": 4.195, "b": 14.751, "c": 14.361}, "sites": [["Cs", "4c", 0, 0.104, 0.25], ["Ni", "4c", 0, 0.8345, 0.25], ["Pu", "8f", 0, 0.3663, 0.0581], ["Se", "4a", 0, 0, 0], ["Se", "4c", 0, 0.4159, 0.25], ["Se", "8f", 0, 0.257, 0.6116]], "relaxed_in": "r²SCAN+rVV10", "starting_structure": "a calculated one from the Alexandria database"}, "ground_state": {"method": "r²SCAN+rVV10", "program": "our DFT code", "energy_above_hull_meV_per_atom": 30, "magnetic_order": "ferrimagnetic", "kind_of_order_is_decided_in_this_method": false}, "notes_on_the_results": {"notes": ["In 10²¹ V/m², Vzz comes out as +9.34 (asymmetry 0.16) at Pu. That isn't given as a value, since the f shell may be partly filled, and this calculation can't be relied on for which of its orbitals are filled.", "At Ni, Se1, Se2 and Se3, a coarser mesh of k-points may change the gradient by up to a quarter, or by 0.04 × 10²¹ V/m² where it is small.", "Where the asymmetry is near 1, Vzz's sign and axis say little.", "The remaining notes are on the crystal's structure and ground state.", "The magnetic order is undecided, since the lowest states are too close to rank with confidence."]}, "run_times": {"this_property": ["Our DFT code, r²SCAN+rVV10 single point with electric field gradients, 2 runs (16 atoms, spin-polarised): 3.2 min (192 k-points) and 5.7 min (450 k-points) on 16 vCPUs (Intel Xeon)."]}}